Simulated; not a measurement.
{"step": "cyclo[CH2CHCHCHCHCHCHCH]* → cyclo[CCH2CHCHCHCHCHCH]* + H*", "face": "PtSi(011)", "about": "Part of a network of reactions for the thermal atomic layer deposition of PtSi on itself. The slab was cut from the crystal at rev-vdW-DF2's lattice (a = 5.657, b = 3.626, c = 5.967 Å), and is 8.2 Å thick, with its lowest 50% of atoms held and Si outermost. In rev-vdW-DF2 it had the lowest surface energy of 37 endings of 9 low-index faces that aren't polar, each in its smallest cell, at chemical potentials midway between those of the film's equilibria with its two neighbouring solids. In rev-vdW-DF2's tests of this slab with Cl, CO and an adatom, a finer k-mesh than the energies' moved an energy of adsorption by up to 0.02 eV (1.4%), and more held layers by 0.11 eV (9.7%), where the percentages are of those energies' mean size.", "method": "Plane-wave PAW DFT in our DFT code. rev-vdW-DF2 made the structures and vibrations, from starts that learned potentials proposed, and r²SCAN+rVV10, optB88-vdW and RPBE are single points on those structures. optB88-vdW is close kin to rev-vdW-DF2, so their agreement shows little, and RPBE has no dispersion, so it binds large fragments too weakly. A star marks what is adsorbed. Each fragment is alone in its cell on a clean face, where a film that grows is crowded and rough. Energies are electronic, with no zero-point energy unless they say so. The slab is Pt48Si48, with its lowest 48 atoms held, in a cell of 1.58 nm² by 27.5 Å, with a dipole correction. Its k-mesh is 2×2 shifted for structures and 2×2 shifted for energies, which are extrapolated from a Gaussian smearing of 0.2 eV. Each energy had a search for lower electronic states. rev-vdW-DF2's also tested for a magnet, and the other methods have spin only where it found one. Wavenumbers are with the slab held still, so by the reduced mass the stretch of a bond to one of its atoms is too low, by up to about half where that atom is much the lighter. Reactants and products are each at their lowest found, and apart, from runs that aren't among those timed here. Atoms count as bonded within 1.22 times the sum of their covalent radii plus 0.1 Å, and hollows of different stacking aren't told apart.", "search": "The learned potential PET-MAD began 18 scans and 40 guesses with the bonds half made, and refined the lowest, which it also tried at 24 other places. Another learned potential climbed from 32 copies of the lowest tops. DFT tried 3 of the lowest paths, and a lower one may exist. Moves between sites and conformers are taken to be faster than the step. One calculator jumped between all these structures, which is the likely cause of any warning on its trajectory's energy.", "known_errors": ["Against 15 barriers of small molecules on Ru, Rh, Ir and NiAl, derived from measurements (three are those of functionals that match molecular beams, one of them RPBE), the mean absolute error was 0.41 eV (46% of the mean size) in rev-vdW-DF2, 0.50 (55%) in r²SCAN+rVV10, 0.35 (39%) in optB88-vdW and 0.16 (18%) in RPBE. On average rev-vdW-DF2 put the 7 from the gas 0.56 eV (77%) too low, the 5 splittings on the surface 0.29 eV (31%) too low and the 3 recombinations 0.28 eV (22%) too high. In rev-vdW-DF2, 29 differences between them of over 0.2 eV (0.87 on average) were 58% off, and 86% had the right sign. So rev-vdW-DF2 missed our pass mark (0.2 eV and 25%, with differences under 50% off and 85% right in sign). RPBE met it. Trends between faces are barely tested. No measured case had a halogen, a precursor or a large ligand, or was on Mo or a silicide.", "A random 162 steps were searched again on PET-MAD alone, about three times as hard and from another seed. In rev-vdW-DF2 its top was over 0.1 eV lower (about 14% of a typical barrier) in 24, and that much higher in 11. Only 10 of the lower ones were converged saddles that lead to the products, and those were at most 0.5 eV lower.", "As a test of the program alone, VASP made r²SCAN+rVV10 single points on the same structures for 1099 steps of smaller fragments without spin. Its barriers differed from our DFT code's by a mean 0.004 eV (0.6% of their mean size), and by at most 0.03."], "outcome": "The top is a saddle that was converged on DFT's forces, with a negative curvature along its mode. DFT relaxations from its two sides gave the structures before and after it. Those could stop at 0.05 eV/Å, so either may be a shelf and no true minimum.", "top_above_the_reactants_eV": {"rev-vdW-DF2": 1.1, "r²SCAN+rVV10": 1.17, "optB88-vdW": 1.11, "RPBE": 0.7, "range": "0.47 eV, 46% of their mean size (0.07 eV without RPBE)"}, "reaction_energy_eV": {"rev-vdW-DF2": -0.25, "r²SCAN+rVV10": -0.38, "optB88-vdW": -0.32, "RPBE": -0.68, "range": "0.43 eV, 106% of their mean size (0.13 eV without RPBE)", "signs": "agree"}, "rates": {"about": "By transition-state theory, at kT/h over the highest in free energy of the top and the two sides, with no tunnelling, diffusion or count of equivalent paths. Where two fragments meet, a constant is per site, and is to be multiplied by both coverages. The adsorbate's atoms vibrate harmonically on a rigid slab, with imaginary modes and those under 50 cm⁻¹ raised to that, which understates the entropy of what is loosely bound.", "°C": [200, 300, 400], "forward": {"rev-vdW-DF2_zero_point_change_to_the_top_eV": -0.18, "rev-vdW-DF2_prefactor_over_the_top_at_300_°C_per_s": "3.5e+13", "log10_rate_constant_per_s": {"rev-vdW-DF2": [3.6, 5.4, 6.7], "r²SCAN+rVV10": [2.9, 4.8, 6.2], "optB88-vdW": [3.5, 5.3, 6.6], "RPBE": [7.9, 8.9, 9.7], "range": [5.0, 4.1, 3.5], "range_without_RPBE": [0.7, 0.6, 0.5]}}, "backward": {"rev-vdW-DF2_zero_point_change_to_the_top_eV": -0.08, "rev-vdW-DF2_prefactor_over_the_top_at_300_°C_per_s": "5.0e+12", "log10_rate_constant_per_s": {"rev-vdW-DF2": [-0.9, 1.5, 3.2], "r²SCAN+rVV10": [-3.0, -0.2, 1.7], "optB88-vdW": [-1.8, 0.8, 2.6], "RPBE": [-1.3, 1.2, 2.9], "range": [2.1, 1.7, 1.5], "range_without_RPBE": [2.1, 1.7, 1.5]}}}, "in_rev-vdW-DF2": {"apart": {"cyclo[CH2CHCHCHCHCHCHCH]*": "C to 1 Si (×2); C to 1 Pt", "cyclo[CCH2CHCHCHCHCHCH]*": "C to 1 Si (×2)", "H*": "H to 1 Si"}, "along_the_path": {"before": {"eV_against_the_top_on_the_structures_mesh": -0.34, "parting_C12–H13_Å": 1.12, "bonded": "C to 1 Si (×2)"}, "top": {"eV_against_the_top_on_the_structures_mesh": 0.0, "parting_C12–H13_Å": 1.5, "bonded": "C to 1 Si (×2); H to 1 Pt"}, "after": {"eV_against_the_top_on_the_structures_mesh": -0.43, "parting_C12–H13_Å": 2.74, "bonded": "C to 1 Si (×2); H to 1 Pt"}}, "at_the_top": {"bonds_to_the_slab_Å": {"C7–Si(s)": [1.96], "C12–Si(s)": [1.9], "H13–Pt(s)": [1.78]}, "own_bonds_Å": {"C1–C3": 1.44, "C3–C5": 1.37, "C5–C7": 1.47, "C7–C9": 1.53, "C9–C12": 1.54, "C12–C14": 1.4, "C1–C16": 1.39, "C14–C16": 1.41}, "bader_charge_e": -1.04, "bader_charges_e": {"C1": -0.02, "C3": -0.02, "C5": -0.02, "C7": -0.55, "C9": 0.04, "C12": -0.71, "C14": 0.0, "C16": -0.01}, "work_function_eV": {"clean": 5.07, "with_it": 4.51}, "d_band_centre_of_the_bonded_atoms_when_clean_eV": -3.52, "largest_move_of_a_slab_atom_Å": 0.1, "wavenumbers_cm-1": "805i 39 62 118 137 197 232 278 314 347 398 456 525 593 641 692 744 779 787 814 853 866 885 915 949 975 1000 1031 1053 1106 1154 1219 1232 1274 1298 1307 1332 1413 1421 1442 1469 1521 1570 2875 2924 2964 3014 3025 3031 3041 3056", "structure_Å": "C1 0.00 0.00 4.00; H2 -0.60 0.11 4.91; C3 -0.13 -1.34 3.47; H4 -0.98 -1.85 3.94; C5 0.56 -2.16 2.63; H6 0.15 -3.17 2.53; C7 1.80 -1.95 1.87; H8 2.48 -2.81 2.06; C9 2.54 -0.64 2.18; H10 2.57 -0.53 3.28; H11 3.58 -0.74 1.83; C12 1.98 0.67 1.62; H13 0.85 0.22 0.73; C14 1.30 1.56 2.46; H15 1.27 2.62 2.18; C16 0.55 1.21 3.60; H17 0.27 2.05 4.24; Si(s) 1.52 -2.15 -0.06; Si(s) 2.73 1.15 -0.06; Pt(s) 0.67 -0.08 -1.01"}}, "run_times": ["a search for a fragment's poses with the learned potential PET-MAD (113 atoms): 993 s on 16 vCPUs (Intel Xeon).", "a search for a step's saddles with the learned potential PET-MAD (113 atoms): 934 s on 16 vCPUs (AMD EPYC).", "rev-vdW-DF2 search for a saddle and its ends in our DFT code, with the learned potential PET-MAD choosing the steps, 2 runs (113 atoms): 591 to 809 s each on 16 vCPUs (AMD EPYC).", "rev-vdW-DF2 relaxation of a slab in our DFT code (96 atoms): 43 s on 16 vCPUs (AMD EPYC).", "rev-vdW-DF2 single point on a slab in our DFT code, with a search for lower electronic states, 3 runs (96 to 113 atoms): 36 to 480 s each on 16 vCPUs (AMD EPYC, Intel Xeon).", "r²SCAN+rVV10 single point on a slab in our DFT code, with a search for lower electronic states, 2 runs (96 to 113 atoms): 139 to 185 s each on 16 vCPUs (AMD EPYC).", "optB88-vdW single point on a slab in our DFT code, with a search for lower electronic states, 2 runs (96 to 113 atoms): 39 to 81 s each on 16 vCPUs (AMD EPYC, Intel Xeon).", "RPBE single point on a slab in our DFT code, with a search for lower electronic states, 2 runs (96 to 113 atoms): 25 to 59 s each on 16 vCPUs (AMD EPYC, Intel Xeon).", "searches for saddles and their ends with a learned potential, and not DFT (113 atoms): 9 s on one shared H100.", "rev-vdW-DF2 force constants of an adsorbate by finite differences in our DFT code, 3 runs (113 atoms): 1,087 to 4,780 s each on 16 vCPUs (AMD EPYC, Intel Xeon)."]}